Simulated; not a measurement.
{"formula": "Li4NiSbO6", "space_group": "C2", "property": "relaxed structure and formation energy", "method": {"name": "r²SCAN+U (U = 2.4 eV on Ni)", "program": "dft", "known_error": "On oxides and halides with a U in our tests, it missed measured formation enthalpies by 0.03 eV per atom and volumes by 1% on average. Its competing phases and elements may have used any of our builds. Put on one zero, their energies agreed within 0.13 meV per atom in nine of ten, but about one magnetic run in fifty ended in another state."}, "notes": ["The values with spin–orbit coupling rest on a further run, with no atom moved and the spins started along c. All the others leave it out.", "The hull is built from a list of measured and predicted phases of these elements, in the same method. Most of those were relaxed by a learned potential and then loosely by DFT, which in a few left the potential's cell as it was.", "The energies of the metals with a U, and of O₂, F₂ and Cl₂, each have a shift that is fitted to measured formation enthalpies.", "A label such as Li1 counts that element's sites, in the structure's order.", "The formation energy is relative to bcc Li, Ni's fitted energy, rhombohedral Sb and O₂'s fitted energy.", "Our list of phases has no other structure of this formula, so none was compared.", "Its gap is called direct or indirect in the zone of the magnetic cell, which is twice as large as the crystal's primitive cell and folds its bands.", "In our tests on oxides, the gap in r²SCAN with a U missed measured ones by 0.5 eV on average, and was about as often too wide as too narrow.", "r²SCAN+U can choose the wrong magnetic order, or give one to a crystal that really has none."], "caution": "Some of these results are doubtful; see the notes after them.", "values": {"formation_energy_eV_per_atom": -1.909, "energy_above_hull_meV_per_atom": 0, "band_gap_eV": 1.01, "gap_is_direct": false, "least_direct_gap_eV": 1.05, "density_g_per_cm3": 4.66, "volume_Å3_per_atom": 9.02, "magnetic_order": "antiferromagnetic", "kind_of_order_is_decided_in_this_method": true, "net_moment_μB_per_formula_unit": 0.0, "formation_energy_with_spin_orbit_eV_per_atom": -1.905, "band_gap_with_spin_orbit_eV": 1.01, "dimensions_of_bonding": 3, "is_polar": true, "nearest_neighbours_Å": {"Ni–O": 1.92, "Sb–O": 1.95, "Li–O": 2.0}, "neighbours": {"Li1": "6 O (2 at 2.02, 2 at 2.22 and 2 at 2.23 Å) [LiO₆ octahedron, uneven bonds, angles 84 to 97°]", "Li2 and Li4": "6 O at 2.06 to 2.18 Å [LiO₆ octahedron, angles 81 to 101°]", "Li3": "6 O (2 at 2.00, 2 at 2.07 and 2 at 2.39 Å) [LiO₆ octahedron, uneven bonds, angles 80 to 98°]", "Ni": "6 O (4 at 1.92 and 2 at 2.11 Å) [NiO₆ octahedron, uneven bonds, angles 84 to 93°]", "Sb": "6 O (2 at 1.95, 2 at 2.00 and 2 at 2.01 Å) [SbO₆ octahedron, angles 81 to 94°]", "O1 and O2": "1 Ni at 1.92 to 2.11 Å, 1 Sb at 1.95 to 2.00 Å and 4 Li at 2.00 to 2.22 Å", "O3": "1 Ni at 1.92 Å, 1 Sb at 2.01 Å and 4 Li at 2.06 to 2.39 Å"}, "shortest_distances_of_other_pairs_Å": {"Li–Li": 2.65, "Li–Ni": 2.85, "Li–Sb": 2.88, "Ni–Sb": 2.93}, "lowest_mixture_of_other_formulas": [{"formula": "Li3SbO4", "space_group": "P2/c", "share_of_atoms": 0.5, "formation_energy_eV_per_atom": -2.096, "structure_is_from": "the Materials Project"}, {"formula": "Li2NiO3", "space_group": "C2/m", "share_of_atoms": 0.25, "formation_energy_eV_per_atom": -1.604, "structure_is_from": "the Materials Project"}, {"formula": "Li3Ni2SbO6", "space_group": "C2/m", "share_of_atoms": 0.25, "formation_energy_eV_per_atom": -1.836, "structure_is_from": "the Materials Project"}], "energy_above_that_mixture_meV_per_atom": 0}, "structure": {"cell": {"a": 5.148, "b": 8.712, "c": 5.149, "beta": 110.32}, "sites": [["Li", "2a", 0, 0, 0], ["Li", "2a", 0, 0.3274, 0], ["Li", "2a", 0, 0.6956, 0], ["Li", "2b", 0, 0.168, 0.5], ["Ni", "2b", 0, 0.835, 0.5], ["Sb", "2b", 0, 0.4989, 0.5], ["O", "4c", 0.2151, 0.6729, 0.7286], ["O", "4c", 0.2561, 0.8462, 0.2567], ["O", "4c", 0.2564, 0.49, 0.2825]], "relaxed_in": "r²SCAN+U (U = 2.4 eV on Ni)", "before_relaxation": {"source": "a calculated one from the Open Quantum Materials Database", "space_group": "C2", "cell": {"a": 5.039, "b": 8.859, "c": 5.074, "beta": 108.66}, "sites": [["Li", "2a", 0, 0, 0], ["Li", "2a", 0, 0.3158, 0], ["Li", "2a", 0, 0.6721, 0], ["Li", "2b", 0, 0.1621, 0.5], ["Ni", "2b", 0, 0.8309, 0.5], ["Sb", "2b", 0, 0.4993, 0.5], ["O", "4c", 0.2317, 0.661, 0.7387], ["O", "4c", 0.2377, 0.8372, 0.2777], ["O", "4c", 0.243, 0.485, 0.2611]]}}, "notes_on_the_results": {"notes": ["A learned potential took the first steps in at least one of the crystal's relaxations, and DFT finished the one that gave this structure. The crystal may be unstable against a distortion of lower symmetry.", "Through their 6 O, Li1 to Li3 each share edges with 8 Li, 2 Ni and 2 Sb, and corners with 2 Li (Li–O–Li 170 to 174°), 2 Ni and 2 Sb. Through its 6 O, Li4 shares edges with 6 Li, 3 Ni and 3 Sb, and corners with 6 Li (Li–O–Li 170 to 174°). Through its 6 O, Ni shares edges with 9 Li and 3 Sb, and corners with 6 Li. Through its 6 O, Sb shares edges with 9 Li and 3 Ni, and corners with 6 Li.", "Occupations of the d shells' natural orbitals, out of 1 for each spin, with U = 2.4 eV on Ni: Ni, majority 1.00 × 3, 0.99, 0.60 and minority 1.00 × 3, 0.35, 0.24.", "The electrons with a U may settle in several states, and this is the lowest that a search found in this cell.", "The search for the ground state also went on from the structure and moments of another calculation of this crystal, which had ended lower than its usual starts, and whose times aren't counted here. That calculation began from its own structure, in space group C2, which may have been a measured one."]}, "run_times": {"relaxation_and_ground_state": ["The learned potential PET-OMat, first guess at the structure, which DFT may not use (12 atoms): 9 s on 4 vCPUs (AMD EPYC).", "r²SCAN+U single point, 7 runs (12 atoms): from 26 s (192 k-points, light settings) to 45 s (192 k-points, spin-polarised, light settings) on 4 vCPUs (Intel Xeon), summing to 4.2 min.", "r²SCAN+U single point, 10 runs (spin-polarised): from 7 s (24 atoms, 30 k-points, light settings) to 51 s (24 atoms, 180 k-points) on 16 vCPUs, summing to 3.4 min.", "r²SCAN+U search for the lowest filling of the orbitals, 3 runs (spin-polarised, light settings): from 35 s (12 atoms, 3×3×3 k-mesh) to 46 s (24 atoms, 12 k-points) on 4 vCPUs (Intel Xeon), summing to 1.9 min.", "r²SCAN+U search for the lowest filling of the orbitals (24 atoms, 12 k-points, spin-polarised, light settings): 94 s on 16 vCPUs (Intel Xeon).", "r²SCAN+U relaxation (12 atoms, 192 k-points, spin-polarised, 8 steps): 15 s on 16 vCPUs (Intel Xeon).", "r²SCAN+U single point, 14 runs (spin-polarised): from 7 s to 70 s (both of those: 24 atoms, 30 k-points, light settings) on 16 vCPUs (Intel Xeon), summing to 4.7 min.", "r²SCAN+U relaxation, 3 runs (24 atoms, spin-polarised): from 15 s (48 k-points, 3 steps) to 33 s (48 k-points, 2 steps) on 16 vCPUs (Intel Xeon), summing to 69 s.", "r²SCAN+U single point with band energies, 4 runs (24 atoms, spin-polarised): from 21 s (196 k-points, bands at 10 k-points) to 78 s (196 k-points, bands at 80 k-points) on 16 vCPUs (Intel Xeon), summing to 2.6 min.", "r²SCAN+U+SOC single point with band energies (24 atoms, 30 k-points, bands at 12 k-points): 1.9 min on 16 vCPUs (Intel Xeon).", "Together these used 4.6 vCPU-hours."]}}